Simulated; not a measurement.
{"formula": "Cs2W3O9(TeO3)", "space_group": "P6_3", "property": "permittivity and refractive index", "units": {}, "notes": ["The starting structure is a measured one from the Crystallography Open Database, with 36 atoms in the primitive cell.", "The ground states with a U are in PBE+U (U = 6.2 eV on W).", "A method without structure_from relaxed the crystal itself. Its time sums all of its runs on this crystal, with any search of magnetic orders. A method with structure_from starts from that ground state, whose runs its time leaves out, and so does one with relaxed_again_from, which then relaxes the crystal by its own method. Runs on elements and free atoms, which many crystals share, are mostly left out too. Machines differ, so like runs' times can differ severalfold. K-points are counted before symmetry."], "notes_on_several_methods": [{"methods": ["B3LYP", "HSE06", "HSE06+D3", "HSEsol", "PBE0", "r²SCAN0", "r²SCANh"], "note": "Those differ slightly, which adds to the error of any difference between the runs, and can by itself fail a check."}, {"methods": ["HSE06", "HSE06+D3", "HSEsol", "PBE0", "r²SCAN0", "r²SCANh"], "note": "The force constants come from a coarser k-mesh than usual, and are corrected by the change that r²SCAN shows between the two."}], "caution": "Some of these results are doubtful; see the notes after them.", "calculated": {"the local density approximation": [{"method": "LDA", "program": "dft", "structure_from": "LDA", "calculation": "the dielectric response", "qualified_as": {"refractive index": "of the electrons alone, at long wavelengths", "birefringence": "of the electrons alone, at long wavelengths; in size"}, "values": {"static permittivity": 25.0, "electronic permittivity": 4.78, "refractive index": 2.19, "birefringence": 0.137}, "details": {"static permittivity": "a mean over directions, with 30.5 along a and 14 along c of the calculated P6_3 cell", "electronic permittivity": "a mean over directions, with 4.98 along a and 4.39 along c of the calculated P6_3 cell", "refractive index": "a mean over directions, with 2.23 along a and 2.09 along c of the calculated P6_3 cell"}, "vCPU_hours": 2.5, "longest_run": "LDA DFPT Γ-point phonons, permittivity and Born charges with their ground state (36 atoms, 48 k-points, 48-point k-mesh for the density and further k-points of its own for the field's response): 9.4 min on 16 vCPUs (Intel Xeon)"}], "GGAs": [{"method": "BLYP", "program": "dft", "structure_from": "BLYP", "calculation": "the dielectric response", "qualified_as": {"refractive index": "of the electrons alone, at long wavelengths", "birefringence": "of the electrons alone, at long wavelengths; in size"}, "caution": "Some of these results are doubtful; see the notes after them.", "values": {"static permittivity": 21.8, "electronic permittivity": 4.11, "refractive index": 2.03, "birefringence": 0.205}, "details": {"static permittivity": "a mean over directions, with 27.4 along a and 10.6 along c of the calculated P6_3 cell", "electronic permittivity": "a mean over directions, with 4.38 along a and 3.57 along c of the calculated P6_3 cell", "refractive index": "a mean over directions, with 2.09 along a and 1.89 along c of the calculated P6_3 cell"}, "vCPU_hours": 0.77, "longest_run": "BLYP DFPT Γ-point phonons, permittivity and Born charges with their ground state (36 atoms, 32 k-points, 32-point k-mesh for the density and further k-points of its own for the field's response): 2.9 min on 16 vCPUs (AMD EPYC)", "notes_on_the_results": {"notes": ["The lowest frequency is too near zero to tell whether the crystal would distort, since for such a vibration a real one under 20 cm⁻¹ can't be told from an imaginary one."]}}, {"method": "PBE", "program": "dft", "structure_from": "PBE", "calculation": "the dielectric response", "qualified_as": {"refractive index": "of the electrons alone, at long wavelengths", "birefringence": "of the electrons alone, at long wavelengths; in size"}, "values": {"static permittivity": 22.6, "electronic permittivity": 4.27, "refractive index": 2.07, "birefringence": 0.191}, "details": {"static permittivity": "a mean over directions, with 28.5 along a and 11 along c of the calculated P6_3 cell", "electronic permittivity": "a mean over directions, with 4.53 along a and 3.75 along c of the calculated P6_3 cell", "refractive index": "a mean over directions, with 2.13 along a and 1.94 along c of the calculated P6_3 cell"}, "vCPU_hours": 5.5, "longest_run": "PBE DFPT Γ-point phonons, permittivity and Born charges with their ground state (36 atoms, 48 k-points, 4×4×4 k-mesh for the field's response in a reduced basis): 20 min on 16 vCPUs (AMD EPYC)"}, {"method": "PBEsol", "program": "dft", "structure_from": "PBEsol", "calculation": "the dielectric response", "qualified_as": {"refractive index": "of the electrons alone, at long wavelengths", "birefringence": "of the electrons alone, at long wavelengths; in size"}, "values": {"static permittivity": 24.4, "electronic permittivity": 4.57, "refractive index": 2.14, "birefringence": 0.164}, "details": {"static permittivity": "a mean over directions, with 30.4 along a and 12.5 along c of the calculated P6_3 cell", "electronic permittivity": "a mean over directions, with 4.8 along a and 4.11 along c of the calculated P6_3 cell", "refractive index": "a mean over directions, with 2.19 along a and 2.03 along c of the calculated P6_3 cell"}, "vCPU_hours": 0.9, "longest_run": "PBEsol DFPT Γ-point phonons, permittivity and Born charges with their ground state (36 atoms, 48 k-points, 48-point k-mesh for the density and further k-points of its own for the field's response): 3.4 min on 16 vCPUs (Intel Xeon)"}, {"method": "revPBE", "program": "dft", "structure_from": "revPBE", "calculation": "the dielectric response", "qualified_as": {"refractive index": "of the electrons alone, at long wavelengths", "birefringence": "of the electrons alone, at long wavelengths; in size"}, "caution": "Some of these results are doubtful; see the notes after them.", "values": {"static permittivity": 22.1, "electronic permittivity": 4.01, "refractive index": 2.0, "birefringence": 0.221}, "details": {"static permittivity": "a mean over directions, with 27.7 along a and 10.9 along c of the calculated P6_3 cell", "electronic permittivity": "a mean over directions, with 4.3 along a and 3.43 along c of the calculated P6_3 cell", "refractive index": "a mean over directions, with 2.07 along a and 1.85 along c of the calculated P6_3 cell"}, "vCPU_hours": 0.72, "longest_run": "revPBE DFPT Γ-point phonons, permittivity and Born charges with their ground state (36 atoms, 32 k-points, 32-point k-mesh for the density and further k-points of its own for the field's response): 2.7 min on 16 vCPUs (AMD EPYC)", "notes_on_the_results": {"notes": ["The lowest frequency is too near zero to tell whether the crystal would distort, since for such a vibration a real one under 20 cm⁻¹ can't be told from an imaginary one."]}}, {"method": "RPBE", "program": "dft", "structure_from": "RPBE", "calculation": "the dielectric response", "qualified_as": {"refractive index": "of the electrons alone, at long wavelengths", "birefringence": "of the electrons alone, at long wavelengths; in size"}, "caution": "Some of these results are doubtful; see the notes after them.", "values": {"static permittivity": 21.5, "electronic permittivity": 3.94, "refractive index": 1.98, "birefringence": 0.227}, "details": {"static permittivity": "a mean over directions, with 26.8 along a and 10.8 along c of the calculated P6_3 cell", "electronic permittivity": "a mean over directions, with 4.23 along a and 3.35 along c of the calculated P6_3 cell", "refractive index": "a mean over directions, with 2.06 along a and 1.83 along c of the calculated P6_3 cell"}, "vCPU_hours": 1.3, "longest_run": "RPBE DFPT Γ-point phonons, permittivity and Born charges with their ground state (36 atoms, 32 k-points, 32-point k-mesh for the density and further k-points of its own for the field's response): 4.7 min on 16 vCPUs (Intel Xeon)", "notes_on_the_results": {"notes": ["Its relaxation moved far from the starting structure, so its bonding may differ from the real crystal's.", "The lowest frequency is too near zero to tell whether the crystal would distort, since for such a vibration a real one under 20 cm⁻¹ can't be told from an imaginary one."]}}], "GGAs with dispersion forces": [{"method": "PBE+D3", "program": "dft", "structure_from": "PBE+D3", "calculation": "the dielectric response", "qualified_as": {"refractive index": "of the electrons alone, at long wavelengths", "birefringence": "of the electrons alone, at long wavelengths; in size"}, "values": {"static permittivity": 22.1, "electronic permittivity": 4.42, "refractive index": 2.1, "birefringence": 0.167}, "details": {"static permittivity": "a mean over directions, with 27.5 along a and 11.2 along c of the calculated P6_3 cell", "electronic permittivity": "a mean over directions, with 4.66 along a and 3.96 along c of the calculated P6_3 cell", "refractive index": "a mean over directions, with 2.16 along a and 1.99 along c of the calculated P6_3 cell"}, "vCPU_hours": 5.5, "longest_run": "PBE+D3 DFPT Γ-point phonons, permittivity and Born charges with their ground state (36 atoms, 48 k-points, 4×4×4 k-mesh for the field's response in a reduced basis): 21 min on 16 vCPUs (AMD EPYC)"}, {"method": "revPBE+D3", "program": "dft", "structure_from": "revPBE+D3", "calculation": "the dielectric response", "qualified_as": {"refractive index": "of the electrons alone, at long wavelengths", "birefringence": "of the electrons alone, at long wavelengths; in size"}, "values": {"static permittivity": 20.9, "electronic permittivity": 4.33, "refractive index": 2.08, "birefringence": 0.173}, "details": {"static permittivity": "a mean over directions, with 26.1 along a and 10.6 along c of the calculated P6_3 cell", "electronic permittivity": "a mean over directions, with 4.56 along a and 3.86 along c of the calculated P6_3 cell", "refractive index": "a mean over directions, with 2.14 along a and 1.96 along c of the calculated P6_3 cell"}, "vCPU_hours": 2.2, "longest_run": "revPBE+D3 DFPT Γ-point phonons, permittivity and Born charges with their ground state (36 atoms, 48 k-points, 48-point k-mesh for the density and further k-points of its own for the field's response): 8.3 min on 16 vCPUs (Intel Xeon)"}], "meta-GGAs": [{"method": "r²SCAN", "program": "dft", "structure_from": "r²SCAN", "calculation": "the dielectric response", "qualified_as": {"refractive index": "of the electrons alone, at long wavelengths", "birefringence": "of the electrons alone, at long wavelengths; in size"}, "caution": "Some of these results are doubtful; see the notes after them.", "values": {"static permittivity": 21.3, "electronic permittivity": 4.09, "refractive index": 2.02, "birefringence": 0.16}, "details": {"static permittivity": "a mean over directions, with 26.9 along a and 10.1 along c of the calculated P6_3 cell", "electronic permittivity": "a mean over directions, with 4.3 along a and 3.67 along c of the calculated P6_3 cell", "refractive index": "a mean over directions, with 2.07 along a and 1.91 along c of the calculated P6_3 cell"}, "vCPU_hours": 0.57, "longest_run": "r²SCAN DFPT Γ-point phonons, permittivity and Born charges with their ground state (36 atoms, 18 k-points, further k-points of its own for the field's response): 2.1 min on 16 vCPUs (AMD EPYC)", "notes_on_the_results": {"notes": ["The k-mesh may be coarse for the vibrations. It wasn't refined further, since a small error in their forces would change the static permittivity by under 4%."]}}, {"method": "r²SCAN", "program": "dft", "structure_from": "r²SCAN+rVV10", "calculation": "the dielectric response", "qualified_as": {"refractive index": "of the electrons alone, at long wavelengths", "birefringence": "of the electrons alone, at long wavelengths; in size"}, "values": {"electronic permittivity": 4.19, "refractive index": 2.05, "birefringence": 0.149}, "details": {"electronic permittivity": "a mean over directions, with 4.39 along a and 3.79 along c of the calculated P6_3 cell", "refractive index": "a mean over directions, with 2.1 along a and 1.95 along c of the calculated P6_3 cell"}, "vCPU_hours": 1.9, "longest_run": "r²SCAN+rVV10 finite-difference Γ-point phonons with their ground state (36 atoms, 32 k-points): 6.1 min on 16 vCPUs (AMD EPYC)", "time_is_shared_with": ["r²SCAN+rVV10"]}, {"method": "r²SCAN", "program": "dft", "structure_from": "r²SCAN+D4", "calculation": "the dielectric response", "qualified_as": {"refractive index": "of the electrons alone, at long wavelengths", "birefringence": "of the electrons alone, at long wavelengths; in size"}, "values": {"electronic permittivity": 4.14, "refractive index": 2.03, "birefringence": 0.154}, "details": {"electronic permittivity": "a mean over directions, with 4.34 along a and 3.73 along c of the calculated P6_3 cell", "refractive index": "a mean over directions, with 2.08 along a and 1.93 along c of the calculated P6_3 cell"}, "vCPU_hours": 2.3, "longest_run": "r²SCAN+D4 finite-difference Γ-point phonons with their ground state (36 atoms, 32 k-points): 8.0 min on 16 vCPUs (Intel Xeon)", "time_is_shared_with": ["r²SCAN+D4"]}, {"method": "r²SCAN+D3", "program": "dft", "structure_from": "r²SCAN+D3", "calculation": "the dielectric response", "qualified_as": {"refractive index": "of the electrons alone, at long wavelengths", "birefringence": "of the electrons alone, at long wavelengths; in size"}, "values": {"static permittivity": 21.1, "electronic permittivity": 4.15, "refractive index": 2.04, "birefringence": 0.152}, "details": {"static permittivity": "a mean over directions, with 26.6 along a and 10.1 along c of the calculated P6_3 cell", "electronic permittivity": "a mean over directions, with 4.36 along a and 3.74 along c of the calculated P6_3 cell", "refractive index": "a mean over directions, with 2.09 along a and 1.93 along c of the calculated P6_3 cell"}, "vCPU_hours": 0.95, "longest_run": "r²SCAN+D3 DFPT Γ-point phonons, permittivity and Born charges with their ground state (36 atoms, 32 k-points, 32-point k-mesh for the density and further k-points of its own for the field's response): 3.5 min on 16 vCPUs (Intel Xeon)"}, {"method": "r²SCAN+D4", "program": "dft", "structure_from": "r²SCAN+D4", "calculation": "the dielectric response", "values": {"static permittivity": 21.1}, "details": {"static permittivity": "a mean over directions, with 26.5 along a and 10.1 along c of the calculated P6_3 cell"}, "vCPU_hours": 2.3, "longest_run": "r²SCAN+D4 finite-difference Γ-point phonons with their ground state (36 atoms, 32 k-points): 8.0 min on 16 vCPUs (Intel Xeon)", "time_is_shared_with": ["r²SCAN"]}, {"method": "r²SCAN+rVV10", "program": "dft", "structure_from": "r²SCAN+rVV10", "calculation": "the dielectric response", "values": {"static permittivity": 21.3}, "details": {"static permittivity": "a mean over directions, with 26.8 along a and 10.2 along c of the calculated P6_3 cell"}, "vCPU_hours": 1.9, "longest_run": "r²SCAN+rVV10 finite-difference Γ-point phonons with their ground state (36 atoms, 32 k-points): 6.1 min on 16 vCPUs (AMD EPYC)", "time_is_shared_with": ["r²SCAN"]}], "functionals with a Hubbard U": [{"method": "PBE+U", "program": "dft", "structure_from": "PBE+U", "calculation": "the dielectric response", "qualified_as": {"refractive index": "of the electrons alone, at long wavelengths", "birefringence": "of the electrons alone, at long wavelengths; in size"}, "values": {"static permittivity": 36.2, "electronic permittivity": 4.18, "refractive index": 2.04, "birefringence": 0.177}, "details": {"static permittivity": "a mean over directions, with 48.7 along a and 11.1 along c of the calculated P6_3 cell", "electronic permittivity": "a mean over directions, with 4.41 along a and 3.7 along c of the calculated P6_3 cell", "refractive index": "a mean over directions, with 2.1 along a and 1.92 along c of the calculated P6_3 cell"}, "vCPU_hours": 6.4, "longest_run": "PBE+U DFPT Γ-point phonons, permittivity and Born charges with their ground state (36 atoms, 18 k-points, 144-point k-mesh for the field's response in a reduced basis): 24 min on 16 vCPUs (Intel Xeon)"}], "hybrid functionals": [{"method": "B3LYP", "program": "dft", "structure_from": "B3LYP", "calculation": "the dielectric response", "qualified_as": {"refractive index": "of the electrons alone, at long wavelengths", "birefringence": "of the electrons alone, at long wavelengths; in size"}, "caution": "Some of these results are doubtful; see the notes after them.", "values": {"static permittivity": 19.8, "electronic permittivity": 3.7, "refractive index": 1.92, "birefringence": 0.155}, "details": {"static permittivity": "a mean over directions, with 24.8 along a and 9.69 along c of the calculated P6_3 cell", "electronic permittivity": "a mean over directions, with 3.9 along a and 3.31 along c of the calculated P6_3 cell", "refractive index": "a mean over directions, with 1.97 along a and 1.82 along c of the calculated P6_3 cell"}, "vCPU_hours": 58, "longest_run": "B3LYP DFPT Γ-point phonons with their ground state (36 atoms, 18 k-points): 92 min on 32 vCPUs (AMD EPYC)"}, {"method": "HSE06", "program": "dft", "structure_from": "HSE06", "calculation": "the dielectric response", "qualified_as": {"refractive index": "of the electrons alone, at long wavelengths", "birefringence": "of the electrons alone, at long wavelengths; in size"}, "caution": "Some of these results are doubtful; see the notes after them.", "values": {"static permittivity": 20.9, "electronic permittivity": 3.75, "refractive index": 1.94, "birefringence": 0.146}, "details": {"static permittivity": "a mean over directions, with 26.4 along a and 9.88 along c of the calculated P6_3 cell", "electronic permittivity": "a mean over directions, with 3.94 along a and 3.38 along c of the calculated P6_3 cell", "refractive index": "a mean over directions, with 1.98 along a and 1.84 along c of the calculated P6_3 cell"}, "vCPU_hours": 25, "longest_run": "HSE06 DFPT Γ-point phonons with their ground state (36 atoms, 18 k-points): 31 min on 32 vCPUs (AMD EPYC)"}, {"method": "HSE06+D3", "program": "dft", "structure_from": "HSE06+D3", "calculation": "the dielectric response", "qualified_as": {"refractive index": "of the electrons alone, at long wavelengths", "birefringence": "of the electrons alone, at long wavelengths; in size"}, "caution": "Some of these results are doubtful; see the notes after them.", "values": {"static permittivity": 19.9, "electronic permittivity": 3.91, "refractive index": 1.98, "birefringence": 0.123}, "details": {"static permittivity": "a mean over directions, with 24.9 along a and 9.95 along c of the calculated P6_3 cell", "electronic permittivity": "a mean over directions, with 4.07 along a and 3.59 along c of the calculated P6_3 cell", "refractive index": "a mean over directions, with 2.02 along a and 1.89 along c of the calculated P6_3 cell"}, "vCPU_hours": 20, "longest_run": "HSE06+D3 DFPT Γ-point phonons with their ground state (36 atoms, 18 k-points): 22 min on 32 vCPUs (AMD EPYC)"}, {"method": "HSEsol", "program": "dft", "structure_from": "HSEsol", "calculation": "the dielectric response", "qualified_as": {"refractive index": "of the electrons alone, at long wavelengths", "birefringence": "of the electrons alone, at long wavelengths; in size"}, "caution": "Some of these results are doubtful; see the notes after them.", "values": {"static permittivity": 21.5, "electronic permittivity": 3.92, "refractive index": 1.98, "birefringence": 0.129}, "details": {"static permittivity": "a mean over directions, with 27 along a and 10.6 along c of the calculated P6_3 cell", "electronic permittivity": "a mean over directions, with 4.09 along a and 3.59 along c of the calculated P6_3 cell", "refractive index": "a mean over directions, with 2.02 along a and 1.89 along c of the calculated P6_3 cell"}, "vCPU_hours": 63, "longest_run": "HSEsol DFPT Γ-point phonons with their ground state (36 atoms, 18 k-points): 93 min on 32 vCPUs (Intel Xeon)"}, {"method": "PBE0", "program": "dft", "structure_from": "PBE0", "calculation": "the dielectric response", "qualified_as": {"refractive index": "of the electrons alone, at long wavelengths", "birefringence": "of the electrons alone, at long wavelengths; in size"}, "caution": "Some of these results are doubtful; see the notes after them.", "values": {"static permittivity": 20.5, "electronic permittivity": 3.74, "refractive index": 1.93, "birefringence": 0.143}, "details": {"static permittivity": "a mean over directions, with 25.8 along a and 9.87 along c of the calculated P6_3 cell", "electronic permittivity": "a mean over directions, with 3.92 along a and 3.38 along c of the calculated P6_3 cell", "refractive index": "a mean over directions, with 1.98 along a and 1.84 along c of the calculated P6_3 cell"}, "vCPU_hours": 57, "longest_run": "PBE0 DFPT Γ-point phonons with their ground state (36 atoms, 18 k-points): 95 min on 32 vCPUs (Intel Xeon)"}, {"method": "r²SCAN0", "program": "dft", "structure_from": "r²SCAN0", "calculation": "the dielectric response", "qualified_as": {"refractive index": "of the electrons alone, at long wavelengths", "birefringence": "of the electrons alone, at long wavelengths; in size"}, "caution": "Some of these results are doubtful; see the notes after them.", "values": {"static permittivity": 19.5, "electronic permittivity": 3.68, "refractive index": 1.92, "birefringence": 0.126}, "details": {"static permittivity": "a mean over directions, with 24.6 along a and 9.36 along c of the calculated P6_3 cell", "electronic permittivity": "a mean over directions, with 3.84 along a and 3.36 along c of the calculated P6_3 cell", "refractive index": "a mean over directions, with 1.96 along a and 1.83 along c of the calculated P6_3 cell"}, "vCPU_hours": 60, "longest_run": "r²SCAN0 DFPT Γ-point phonons with their ground state (36 atoms, 18 k-points): 96 min on 32 vCPUs (AMD EPYC)"}, {"method": "r²SCANh", "program": "dft", "structure_from": "r²SCANh", "calculation": "the dielectric response", "qualified_as": {"refractive index": "of the electrons alone, at long wavelengths", "birefringence": "of the electrons alone, at long wavelengths; in size"}, "caution": "Some of these results are doubtful; see the notes after them.", "values": {"static permittivity": 20.3, "electronic permittivity": 3.89, "refractive index": 1.97, "birefringence": 0.14}, "details": {"static permittivity": "a mean over directions, with 25.6 along a and 9.74 along c of the calculated P6_3 cell", "electronic permittivity": "a mean over directions, with 4.07 along a and 3.52 along c of the calculated P6_3 cell", "refractive index": "a mean over directions, with 2.02 along a and 1.88 along c of the calculated P6_3 cell"}, "vCPU_hours": 47, "longest_run": "r²SCANh DFPT Γ-point phonons with their ground state (36 atoms, 18 k-points): 75 min on 32 vCPUs (AMD EPYC)"}]}, "notes_on_the_results": {"notes_on_several_methods": [{"methods": ["B3LYP", "HSE06", "HSE06+D3", "HSEsol", "PBE0", "r²SCAN0", "r²SCANh"], "note": "The field's k-mesh was a little too coarse. So the response is corrected by two thirds of the change that r²SCAN shows from that mesh to a converged one, since HSE06's electronic permittivity changed by about that share in our tests."}]}}